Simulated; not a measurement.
{"formula": "Mn(SO2)2(AsF6)2", "space_group": "Fdd2", "property": "lattice thermal conductivity", "of": {"temperature_K": 300}, "method": {"name": "the phonons' Boltzmann equation with three-phonon, four-phonon and isotope scattering but none by spins, and wave-like tunnelling between branches, on forces from r²SCAN+U", "program": "The DFT code, phono3py 4.13 and FourPhonon 1.3, with our own scripts for the force constants", "known_error": "In our tests near 300 K, some in PBEsol, crystals that were too anharmonic for this method or had imaginary modes came out at 0.3 to 4 times the measured value."}, "notes": ["The forces are those of the antiferromagnetic state that was calculated, at 0 K. Heat that the spins carry is left out, and so is their scattering of phonons. That scattering would lower the lattice's part, above all where the spins are disordered. In our test at 300 K, MnF₂, MnO and MnTe, and NiO and Fe₂O₃ with a U, came out at 0.7 to 1.4 times their measured conductivities, but Cr₂O₃ at 3.4 times.", "An element's sites are numbered in the order in which the structure lists them.", "Wavevectors q are in the reciprocal axes of the conventional cell.", "The remaining notes are on the crystal's structure and ground state.", "In our tests on five chlorides and bromides, the gap in r²SCAN with a U was up to 1.5 eV too narrow. We have tested no fluoride, whose gap may be several eV too narrow.", "r²SCAN+U can choose the wrong magnetic order, or give one to a crystal that really has none."], "caution": "Some of these results are doubtful; see the notes after them.", "structure": {"cell": {"a": 15.06, "b": 18.086, "c": 9.063}, "sites": [["Mn", "8a", 0, 0, 0.0061], ["As", "16b", 0.0893, 0.1927, 0.946], ["S", "16b", 0.0943, 0.1536, 0.4628], ["O", "16b", 0.0649, 0.1054, 0.3477], ["O", "16b", 0.0871, 0.4571, 0.6728], ["F", "16b", 0.0033, 0.2031, 0.0699], ["F", "16b", 0.0168, 0.1834, 0.802], ["F", "16b", 0.0708, 0.4278, 0.0846], ["F", "16b", 0.0838, 0.0951, 0.9812], ["F", "16b", 0.0854, 0.4486, 0.3491], ["F", "16b", 0.0964, 0.2873, 0.9234]], "relaxed_in": "r²SCAN+U (U = 1.7 eV on Mn)", "starting_structure": "a measured one from the Crystallography Open Database"}, "values": {"conductivity_W_per_m_K": null}, "ground_state": {"method": "r²SCAN+U", "program": "dft", "energy_above_hull_meV_per_atom": 27, "magnetic_order": "antiferromagnetic"}, "notes_on_the_results": {"notes": ["The conductivity isn't settled, since at 300 K the calculated widths of its phonons are on average 53.8% of their frequencies, counting none as over 100%, and we trust this perturbation theory only up to 8%. Without four-phonon scattering, whose calculated rates are unsure once they are so high, the mean width would be 12.5%. The fitted force constants give no imaginary phonon.", "The solution itself came to 2.03 W/(m K), as a mean over directions. That and the figures below may be far off, and count as no values. In our tests, crystals that were too anharmonic mostly came out at 0.4 to 0.9 times their measured conductivities, but CuI at 4 times. The force constants were fitted to the forces in 70 randomly displaced supercells, with Born charges found by perturbation theory with PBEsol+U, on the crystal as relaxed in that, with a U of 3.9 eV on Mn.", "By direction, the solution came to 1.74 W/(m K) along a, 1.96 along b and 2.38 along c.", "The heat capacity is 2.17 MJ/(m³ K). In displacements as large as classical thermal motion's, the cubic forces are 15% of the harmonic ones. The strongest bonds set that figure, which says little of a loosely held atom. Over all the modes, most of which carry little heat, the phonons' widths are on average 53.8% of their frequencies, and would be 12.5% without four-phonon scattering. Four-phonon collisions make 63% of the scattering of those that carry the heat.", "Half of the heat is carried by phonons below 275 cm⁻¹, and nine tenths below 532, in a spectrum that reaches 1342 and whose widest gap runs from 752 to 1140. Half is carried by free paths of over 0.19 nm, in modes that hold 3.6% of the heat capacity. Half is carried by phonons that are faster than 0.49 km/s, and half by those that live longer than 0.58 ps. These medians follow whichever modes still carry the heat, so more scattering can raise them.", "By frequency, in steps of 100 cm⁻¹ from zero, the shares of the heat are 40, 3, 7, 33, 2, 10 and 3%, with 2% above 700. By branch, counted from the lowest at each wavevector, the first 6 carry 10, 20, 2, 0, 0 and 0%, and the other 120 together 68%.", "These are the 8 modes with the largest shares of the heat on this mesh of 180 wavevectors, each with its number of equivalent wavevectors, its frequency, speed and lifetime, and their joint share: branch 2 at q = (0, 1/3, 0), ×2, 11 cm⁻¹, 1.7 km/s, 1.9 ps, 5.7%; branch 1 at q = (0, 1/3, 0), ×2, 9 cm⁻¹, 1.5 km/s, 1.9 ps, 4.2%; branch 2 at q = (1/3, 0, 0), ×2, 12 cm⁻¹, 1.6 km/s, 1.2 ps, 4.1%; branch 2 at q = (1/3, 1/3, 0), ×4, 15 cm⁻¹, 1.3 km/s, 1.1 ps, 4.0%; branch 2 at q = (0, 0, 1/5), ×2, 11 cm⁻¹, 1.5 km/s, 0.61 ps, 1.7%; branch 1 at q = (1/3, 0, 1/5), ×4, 9 cm⁻¹, 1.2 km/s, 0.46 ps, 1.5%; branch 1 at q = (0, 0, 1/5), ×2, 10 cm⁻¹, 1.2 km/s, 0.62 ps, 1.1%; branch 2 at q = (0, 1/3, 1/5), ×4, 15 cm⁻¹, 1.5 km/s, 0.23 ps, 1.1%. The modes nearest Γ also stand for the longer waves that the mesh misses, so their shares, and those of the lowest frequencies, depend on the mesh. The four-phonon rates are sampled at random, so the lifetime and share of a mode that is scattered mostly that way can be far off.", "It would be 3% higher without four-phonon scattering, the same with one isotope of each element, and the same by relaxation times. Tunnelling between modes gives 99% of it, or 2.0 W/(m K), which is left out of the shares of the heat above. In grains of 100 nm, whose walls scatter every phonon, it is 2.03 W/(m K), or 100% as much. That includes 2.0 W/(m K) of tunnelling, which was calculated again with the walls' scattering added to the modes' widths. Of the heat in those grains, tunnelling aside, half is carried below 335 cm⁻¹ and nine tenths below 532, and the lowest three branches carry 31%. With tunnelling, the conductivity within such a grain is 1.74 W/(m K) along a, 1.96 along b and 2.38 along c. Tunnelling isn't calculated again for the mean values without four-phonon scattering and with one isotope of each element, but is held at 2.0 W/(m K).", "By the fitted force constants, the lowest optical mode at Γ is 26 cm⁻¹, with 84% of its kinetic energy on F (29% on F2 and 19% on F1) and 11% on As; and the lowest mode of the waves that double the cell, at q = (1/2, 1/2, 1/2), is 17 cm⁻¹, with 54% of its kinetic energy on F (18% on F3 and 13% on F2) and 22% on As. Under 40 cm⁻¹ the fit can be off by tens of cm⁻¹, and can hide a weak instability. A mode can be low because its atoms are heavy, so these shares needn't show which atom is held most loosely.", "At 300 K its phonons are strongly damped. Heat then also shifts their frequencies, which is left out, and can change the value by a third or more. The widths and the four-phonon share may be too high, and the conductivity too low, since the crystal has stiff bonds, with phonons up to 1342 cm⁻¹, and where such bonds swing, as in a molecular ion, this method can overstate four-phonon scattering.", "In its harmonic spectrum, by frozen waves, a mode at Γ or on the zone's boundary is too soft, beside the calculation's noise, to be sure of its frequency or that it's real."]}, "run_times": {"this_property": ["Drawing of randomly displaced supercells: 5 s on 4 vCPUs (Intel Xeon).", "r²SCAN+U single point, 74 runs (spin-polarised): from 15 s (126 atoms, 1 k-point) to 2.1 min (210 atoms, 4 k-points) on 16 vCPUs, summing to 66 min.", "PBEsol+U single point, 2 runs (42 atoms, spin-polarised): 23 s (16 k-points) and 70 s (4×4×4 k-mesh) on 16 vCPUs (AMD EPYC).", "PBEsol+U relaxation, 2 runs (42 atoms, 16 k-points, spin-polarised): 25 s (2 steps) and 65 s (10 steps) on 16 vCPUs (AMD EPYC).", "PBEsol+U single point with band energies, 2 runs (42 atoms, 4×4×4 k-mesh, spin-polarised): 57 s (bands at 5 k-points) and 2.4 min (bands at 68 k-points) on 16 vCPUs (AMD EPYC).", "PBEsol+U DFPT permittivity and Born charges with their ground state (42 atoms, 3×3×3 k-mesh, further k-points of its own for the field's response, spin-polarised): 2.7 min on 16 vCPUs (AMD EPYC).", "phono3py and FourPhonon, phonon Boltzmann transport with three-phonon scattering and randomly sampled four-phonon processes, after a fit of force constants to given forces (42 atoms, 180 three-phonon q-points): 17 min on 16 vCPUs (Intel Xeon).", "Together these used 25 vCPU-hours."]}}